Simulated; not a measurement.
{"formula": "InTeBr", "space_group": "P2_1/c", "property": "dielectric response", "method": {"name": "r²SCAN perturbation theory for the field, and r²SCAN+rVV10 finite displacements for the vibrations, at 0 K", "program": "dft", "known_error": "In our tests against measurements, in r²SCAN, electronic permittivities of main-group and closed-shell compounds were typically 4% too high (65 crystals), and static ones under 20 were 4% off (85, mostly measured at room temperature)."}, "notes": ["The indices and the reflectance, at normal incidence, hold well below the gap and above the vibrations, and the polarisability is by Clausius and Mossotti's relation. A single permittivity is a mean over directions, and the single index and the reflectance follow from the mean electronic permittivity. The principal indices are listed lowest first, and the birefringence is their spread.", "Tensors have x along a and y in the plane of a and b, and a Born tensor is that of the atom at its site's listed position, with a row for each direction of the field.", "The listed frequencies are harmonic, at Γ and transverse, with each degenerate set given once. Stability away from Γ wasn't calculated.", "The values leave out spin–orbit coupling.", "The remaining notes are on the crystal's structure and ground state.", "The gap in r²SCAN+rVV10 is typically 20 to 30% too narrow, by our tests.", "With spin–orbit coupling a gap in r²SCAN+rVV10 is usually too narrow, so it needn't be nearer the real one than the gap without."], "values": {"static_permittivity": 10.3, "electronic_permittivity": 5.8, "ionic_permittivity": 4.51, "refractive_index": 2.41, "principal_refractive_indices": [2.155, 2.509, 2.543], "birefringence": 0.388, "reflectance_below_the_gap": 0.171, "electronic_polarisability_Å3_per_formula_unit": 15.3, "static_permittivity_tensor": [[7.92, 0, -3.45], [0, 11.7, 0], [-3.45, 0, 11.3]], "electronic_permittivity_tensor": [[4.95, 0, -0.64], [0, 6.47, 0], [-0.64, 0, 6.0]], "born_charges_e": [{"site": "In", "mean": 2.52, "tensor": [[1.79, 0.4, -0.52], [-0.14, 3.02, -0.51], [-0.54, -0.15, 2.74]]}, {"site": "Te", "mean": -1.08, "tensor": [[-0.64, -0.2, 0.69], [-0.29, -1.25, 0.39], [0.8, 0.59, -1.35]]}, {"site": "Br", "mean": -1.43, "tensor": [[-1.14, 0.11, -0.18], [0.25, -1.77, 0.4], [-0.26, 0.48, -1.39]]}], "infrared_active_frequencies_cm-1": [34, 38, 42, 60, 63, 72, 78, 121, 127, 154, 164, 175, 184, 207, 213], "permittivity_that_each_adds": [0.02, 1.03, 0.35, 0.76, 0.64, 0.17, 0.22, 0.02, 0.03, 0.59, 0.0, 0.42, 0.01, 0.09, 0.17], "other_optical_frequencies_cm-1": [29, 32, 36, 45, 56, 59, 60, 75, 77, 87, 125, 139, 141, 147, 183, 192, 211, 213], "highest_polar_longitudinal_frequency_cm-1": 224}, "structure": {"cell": {"a": 7.361, "b": 7.608, "c": 8.395, "beta": 117.54}, "sites": [["In", "4e", 0.0223, 0.2001, 0.382], ["Te", "4e", 0.2208, 0.6294, 0.9419], ["Br", "4e", 0.3168, 0.0994, 0.0828]], "relaxed_in": "r²SCAN+rVV10", "starting_structure": "a measured one from the Crystallography Open Database"}, "ground_state": {"method": "r²SCAN+rVV10", "program": "dft", "energy_above_hull_meV_per_atom": 0, "magnetic_order": "none"}, "notes_on_the_results": {"notes": ["Light that passes straight through the layers has indices of 2.509 and 2.543, which differ by 0.035.", "For a field straight across the layers the static permittivity is 5.81. Of the 4.51 that the ions add to the mean permittivity, 1.03 comes from the vibration at 38 cm⁻¹ (kinetic energy 67% Br, 21% In and 12% Te), 0.76 from that at 60 cm⁻¹ (82% Br) and 0.64 from that at 63 cm⁻¹ (75% Br, 13% In and 12% Te). The polar vibrations' mean frequency, weighted by what each adds and taken over inverse squares, is 57 cm⁻¹.", "The lowest optical vibration's kinetic energy is 37% Te, 33% In and 30% Br, and the highest one's 49% In and 46% Br.", "The structure's symmetry forbids piezoelectricity."]}, "run_times": {"this_property": ["r²SCAN+rVV10 finite-difference Γ-point phonons with their ground state (12 atoms, 36 k-points): 3.7 min on 4 vCPUs (AMD EPYC).", "r²SCAN DFPT permittivity and Born charges with their ground state (12 atoms, 36 k-points, further k-points of its own for the field's response): 91 s on 4 vCPUs (AMD EPYC).", "Together these used 21 vCPU-minutes."]}}